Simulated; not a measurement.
{"material": "amorphous Ba₀.₇B₀.₃O₁.₁₅ on Si", "family": "amorphous insulators on silicon, germanium and other cubic channels", "design": {"channel": "Si", "host": "Ba", "guest": "B", "share": 0.3, "nitrogen": 0}, "what": "one cell of amorphous Ba₀.₇B₀.₃O₁.₁₅", "formula": "Ba33B14O54", "method": "Quenched from the melt with the learned potential PET-MAD, which also gave the vibrations, and relaxed with its cell in r²SCAN (our DFT code). The gap with vibrations is from one snapshot, so its difference from the gap at rest is noisy. A gap is at Γ. It passes over one filled level for every 20 anions, and up to as many empty ones that are spread over fewer than ten atoms. The optical permittivity is from r²SCAN in VASP.", "check_against_measurements": {"summary": "This method failed its check, against internal photoemission from one group on 12 channels and photoemission from seven groups on silicon. Between channels, a change in the insulator's conduction edge over the channel's valence edge was 0.68 eV off (root mean square), where 0.5 was allowed and predicting no change gives 0.70. A change of insulator was 0.69 eV off for electrons, against 0.64, and 0.87 for holes, against 0.92. Without silica, both were about twice as far off as predicting no change. Against internal photoemission, the conduction edges of insulators other than silica lay 0.5 eV too low on silicon, on average, and 0.5 eV too high on germanium. Barriers for holes were 0.7 eV too high on average, and Al₂O₃'s and HfO₂'s on silicon 0.9 to 2.3 eV too high. Nine of the alloy channels weren't compared, SiGe among them. The channel's gap, which the barrier for electrons subtracts, is unchecked, as are the density, the permittivity and the bonds.", "properties": {}}, "caveats": ["By our own rule, a cell is partly crystallised if its cations' strongest Bragg peak is over half a perfect crystal's. Glassy ones have 0.15 to 0.4 of it, and some lie between.", "The hybrid's gaps of these glasses can miss those of real films by about 2 eV either way. Silica's is 9.9 eV against a measured 8.9 (Afanas'ev and Stesmans, 2000)."], "quench_ps": 13.8, "partly_crystallised": false, "density_g_cm3": 4.601, "optical_permittivity_zz": 3.049, "gap_ev": {"r2scan": 3.291, "hse06": 4.218, "dielectric_dependent_pbe0": 5.596, "dielectric_dependent_pbe0_with_vibrations": 5.363}, "cations": {"B": {"anions_around": 3.0, "median_bond_angstrom": 1.386}, "Ba": {"anions_around": 5.939, "median_bond_angstrom": 2.712}}, "largest_force_left_ev_angstrom": 0.053, "structure_from_learned_potential": {"lattice_angstrom": [[12.634, 0.0, 0.0], [0.0, 12.634, 0.0], [0.0, 0.0, 12.634]], "sites_fractional": [["B", 0.4632, 0.2096, 0.6895], ["B", 0.8935, 0.5694, 0.6976], ["O", 0.8302, 0.9367, 0.1035], ["Ba", 0.0569, 0.0296, 0.3282], ["Ba", 0.7571, 0.562, 0.4677], ["O", 0.897, 0.459, 0.6626], ["O", 0.8545, 0.3163, 0.9049], ["Ba", 0.7442, 0.5019, 0.9355], ["O", 0.0967, 0.2662, 0.6805], ["O", 0.4329, 0.7671, 0.2016], ["B", 0.4982, 0.8546, 0.1906], ["O", 0.7558, 0.3708, 0.4041], ["O", 0.147, 0.7999, 0.7365], ["Ba", 0.3147, 0.5077, 0.4296], ["Ba", 0.3189, 0.0799, 0.2084], ["B", 0.7235, 0.9821, 0.8607], ["Ba", 0.0681, 0.6963, 0.2829], ["Ba", 0.8697, 0.8366, 0.7153], ["O", 0.292, 0.2926, 0.1474], ["O", 0.4233, 0.8337, 0.8736], ["B", 0.9418, 0.9533, 0.5279], ["O", 0.5848, 0.6965, 0.4493], ["O", 0.6489, 0.0298, 0.9264], ["O", 0.9814, 0.2317, 0.3262], ["O", 0.9381, 0.8695, 0.2445], ["Ba", 0.4325, 0.1109, 0.467], ["O", 0.4077, 0.1926, 0.7809], ["O", 0.8164, 0.0099, 0.2785], ["B", 0.8127, 0.3846, 0.6799], ["O", 0.3806, 0.4296, 0.2446], ["Ba", 0.8038, 0.1531, 0.4288], ["Ba", 0.1807, 0.9717, 0.59], ["O", 0.3732, 0.9082, 0.6091], ["Ba", 0.5903, 0.6214, 0.2183], ["Ba", 0.6608, 0.0619, 0.1445], ["O", 0.6032, 0.85, 0.2219], ["O", 0.834, 0.9376, 0.5416], ["Ba", 0.0155, 0.3337, 0.5068], ["O", 0.2886, 0.6237, 0.9216], ["Ba", 0.5901, 0.8236, 0.9783], ["Ba", 0.5675, 0.3331, 0.3019], ["O", 0.5934, 0.3557, 0.9599], ["O", 0.152, 0.6962, 0.1118], ["O", 0.5453, 0.5115, 0.4612], ["Ba", 0.4022, 0.2811, 0.9659], ["Ba", 0.6192, 0.3347, 0.5627], ["O", 0.4622, 0.9439, 0.1373], ["O", 0.827, 0.2842, 0.6421], ["O", 0.0406, 0.4885, 0.2037], ["Ba", 0.0824, 0.2603, 0.1468], ["Ba", 0.2937, 0.8225, 0.0336], ["Ba", 0.8432, 0.72, 0.1202], ["B", 0.6088, 0.3382, 0.067], ["Ba", 0.0337, 0.3937, 0.8333], ["O", 0.5624, 0.2484, 0.1107], ["O", 0.0499, 0.9588, 0.7712], ["Ba", 0.2622, 0.3611, 0.6855], ["O", 0.7208, 0.4195, 0.7224], ["O", 0.0056, 0.2122, 0.942], ["B", 0.2643, 0.5352, 0.8624], ["O", 0.2665, 0.0014, 0.3872], ["O", 0.1364, 0.0646, 0.1422], ["O", 0.1221, 0.8612, 0.9152], ["O", 0.4237, 0.268, 0.6047], ["O", 0.604, 0.1564, 0.3859], ["O", 0.4304, 0.6382, 0.5457], ["O", 0.9805, 0.0573, 0.5284], ["B", 0.9078, 0.2519, 0.9763], ["Ba", 0.3702, 0.8104, 0.4212], ["Ba", 0.9987, 0.0126, 0.9997], ["Ba", 0.2606, 0.5233, 0.1028], ["O", 0.6744, 0.6588, 0.0425], ["O", 0.8175, 0.031, 0.8377], ["O", 0.1992, 0.5484, 0.7743], ["Ba", 0.6907, 0.2184, 0.8372], ["O", 0.7822, 0.6557, 0.2966], ["O", 0.9226, 0.5423, 0.0625], ["O", 0.5624, 0.1648, 0.6744], ["O", 0.087, 0.4595, 0.0228], ["O", 0.0113, 0.87, 0.5196], ["Ba", 0.7329, 0.8383, 0.385], ["B", 0.8629, 0.9403, 0.2076], ["B", 0.5208, 0.6167, 0.4887], ["Ba", 0.1027, 0.6526, 0.5852], ["O", 0.1597, 0.4637, 0.5353], ["O", 0.8726, 0.2308, 0.0759], ["O", 0.6628, 0.41, 0.1293], ["O", 0.8857, 0.6427, 0.6195], ["O", 0.2134, 0.6869, 0.418], ["O", 0.2963, 0.4354, 0.8925], ["B", 0.1094, 0.8748, 0.8077], ["B", 0.3442, 0.3258, 0.2384], ["O", 0.6971, 0.8862, 0.8136], ["B", 0.0166, 0.499, 0.0975], ["Ba", 0.9588, 0.1365, 0.7278], ["Ba", 0.493, 0.9779, 0.754], ["Ba", 0.8513, 0.3812, 0.2266], ["Ba", 0.0752, 0.6621, 0.9229], ["Ba", 0.349, 0.7275, 0.73], ["O", 0.3652, 0.2566, 0.3201], ["O", 0.9105, 0.59, 0.801]]}, "structure_after_r2scan": {"lattice_angstrom": [[12.66, -0.013, 0.098], [-0.013, 12.65, -0.382], [0.098, -0.382, 12.511]], "sites_fractional": [["B", 0.4841, 0.1977, 0.6855], ["B", 0.8992, 0.5684, 0.6969], ["O", 0.7679, 0.9028, 0.1255], ["Ba", 0.0544, 0.0304, 0.3149], ["Ba", 0.7559, 0.5712, 0.4567], ["O", 0.9073, 0.4534, 0.6842], ["O", 0.8559, 0.3016, 0.9139], ["Ba", 0.7515, 0.5035, 0.9269], ["O", 0.0979, 0.2568, 0.689], ["O", 0.4561, 0.7792, 0.1982], ["B", 0.4813, 0.8843, 0.2213], ["O", 0.7604, 0.3716, 0.4032], ["O", 0.1475, 0.7942, 0.724], ["Ba", 0.3222, 0.4945, 0.4221], ["Ba", 0.3293, 0.0994, 0.2268], ["B", 0.7222, 0.9745, 0.8665], ["Ba", 0.0739, 0.7242, 0.2912], ["Ba", 0.8648, 0.8269, 0.7138], ["O", 0.2946, 0.3058, 0.1395], ["O", 0.4154, 0.847, 0.885], ["B", 0.9426, 0.9459, 0.5079], ["O", 0.5789, 0.6966, 0.4761], ["O", 0.6478, 0.0298, 0.9303], ["O", 0.9856, 0.2302, 0.3196], ["O", 0.9457, 0.8928, 0.185], ["Ba", 0.4581, 0.0767, 0.4692], ["O", 0.4388, 0.1891, 0.785], ["O", 0.8185, 0.002, 0.2854], ["B", 0.8198, 0.3816, 0.6855], ["O", 0.4028, 0.4473, 0.2158], ["Ba", 0.8056, 0.1564, 0.4302], ["Ba", 0.1818, 0.9695, 0.5762], ["O", 0.3801, 0.916, 0.6028], ["Ba", 0.5765, 0.6058, 0.2023], ["Ba", 0.6532, 0.0761, 0.1611], ["O", 0.5182, 0.9195, 0.3211], ["O", 0.8408, 0.918, 0.5377], ["Ba", 0.0191, 0.3203, 0.5133], ["O", 0.2906, 0.6172, 0.9111], ["Ba", 0.5857, 0.8265, 0.995], ["Ba", 0.573, 0.3396, 0.3056], ["O", 0.596, 0.3681, 0.9612], ["O", 0.1592, 0.712, 0.1096], ["O", 0.5488, 0.5086, 0.4708], ["Ba", 0.4062, 0.2925, 0.9629], ["Ba", 0.6243, 0.3381, 0.5664], ["O", 0.4696, 0.9572, 0.1431], ["O", 0.8327, 0.2815, 0.6406], ["O", 0.9816, 0.5407, 0.2048], ["Ba", 0.0958, 0.2487, 0.1394], ["Ba", 0.2809, 0.8602, 0.0432], ["Ba", 0.8448, 0.7039, 0.1287], ["B", 0.6148, 0.3459, 0.0665], ["Ba", 0.0408, 0.3874, 0.8554], ["O", 0.5681, 0.2556, 0.1038], ["O", 0.0442, 0.9507, 0.7586], ["Ba", 0.2673, 0.3463, 0.6768], ["O", 0.7258, 0.4183, 0.7261], ["O", 0.0092, 0.2012, 0.9448], ["B", 0.2567, 0.5278, 0.8538], ["O", 0.2621, 0.0171, 0.3922], ["O", 0.1605, 0.0547, 0.1303], ["O", 0.1201, 0.8661, 0.9042], ["O", 0.4377, 0.2509, 0.6049], ["O", 0.6136, 0.1622, 0.3684], ["O", 0.4229, 0.6278, 0.559], ["O", 0.9741, 0.0524, 0.5216], ["B", 0.9079, 0.2349, 0.9796], ["Ba", 0.3813, 0.7941, 0.4302], ["Ba", 0.9875, 0.0024, 0.0018], ["Ba", 0.2633, 0.5413, 0.0981], ["O", 0.6709, 0.6556, 0.0424], ["O", 0.8209, 0.0162, 0.8474], ["O", 0.1904, 0.5398, 0.7679], ["Ba", 0.6859, 0.2106, 0.8459], ["O", 0.7488, 0.6767, 0.2961], ["O", 0.9387, 0.543, 0.0181], ["O", 0.5814, 0.1507, 0.6615], ["O", 0.0866, 0.4449, 0.0677], ["O", 0.0162, 0.8736, 0.4656], ["Ba", 0.7008, 0.85, 0.3914], ["B", 0.8445, 0.9335, 0.1989], ["B", 0.5183, 0.6118, 0.5057], ["Ba", 0.1115, 0.6274, 0.5841], ["O", 0.1711, 0.4409, 0.5296], ["O", 0.87, 0.2034, 0.0755], ["O", 0.6741, 0.4132, 0.1328], ["O", 0.8971, 0.6209, 0.605], ["O", 0.2157, 0.6696, 0.4122], ["O", 0.2775, 0.4276, 0.8865], ["B", 0.1064, 0.8723, 0.7951], ["B", 0.3543, 0.3482, 0.2229], ["O", 0.6918, 0.8785, 0.8158], ["B", 0.0033, 0.5111, 0.0988], ["Ba", 0.9541, 0.129, 0.7287], ["Ba", 0.4972, 0.9743, 0.7629], ["Ba", 0.859, 0.3658, 0.2256], ["Ba", 0.0791, 0.6707, 0.9194], ["Ba", 0.3458, 0.7287, 0.7407], ["O", 0.3665, 0.295, 0.3145], ["O", 0.9063, 0.6166, 0.7954]]}, "run_times": ["r²SCAN and HSE06 on the channel's crystal in our DFT code (8 atoms): 26 s on 16 vCPUs (Intel Xeon).", "melt, quench and vibrations of the glass with PET-MAD, 6 runs (101 atoms): 914 to 1,956 s each on 4 vCPUs (AMD EPYC, Intel Xeon).", "r²SCAN relaxation of the glass in our DFT code, 6 runs (101 atoms): 551 to 1,514 s each on 16 vCPUs (Intel Xeon).", "levels of the glass in our DFT code, once with HSE06 and twice with dielectric-dependent PBE0, 6 runs (101 atoms): 337 to 526 s each on 16 vCPUs (Intel Xeon).", "melt and quench of the insulator on the channel with PET-MAD, 10 runs (218 atoms): 871 to 1,357 s each on 16 vCPUs (AMD EPYC).", "r²SCAN relaxation of the stack in our DFT code, 10 runs (218 atoms): 170 to 433 s each on 16 vCPUs (AMD EPYC, Intel Xeon)."]}